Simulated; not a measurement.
{"formula": "Pa(SeO3)2F", "space_group": "C2/c", "property": "relaxed structure and formation energy", "method": {"name": "r²SCAN", "program": "dft", "known_error": "On compounds of Pa to Cm in our tests, with or without rVV10, it missed over 50 measured formation enthalpies by 0.07 to 0.08 eV per atom and 147 volumes by 2.2% on average. Its competing phases and elements may have used any of our builds. Put on one zero, their energies agreed within 0.13 meV per atom in nine of ten, but about one magnetic run in fifty ended in another state."}, "notes": ["The values with spin–orbit coupling rest on a further run, with no atom moved. All the others leave it out. With Pa to Cm we haven't tested the coupling's effect on the formation energy against measurement, and it can differ much between functionals and between programs.", "The hull is built from a list of measured and predicted phases of these elements, in the same method. Most of those were relaxed by a learned potential and then loosely by DFT, which in a few left the potential's cell as it was.", "In our tests the cohesive energies of Th to Cm missed by up to 1 eV per atom.", "A label such as O1 counts that element's sites, in the structure's order.", "Our list of phases has no other structure of this formula, so none was compared.", "Few compounds of Pa have been made, so a missing competing phase is likelier than usual.", "Protactinium has no stable isotope, so this crystal is radioactive.", "Where empty 5f levels set the gap, that in r²SCAN can be far narrower than a hybrid functional's, and we haven't tested it against measurement.", "With spin–orbit coupling a gap in r²SCAN is usually too narrow, so it needn't be nearer the real one than the gap without."], "values": {"formation_energy_eV_per_atom": -2.022, "energy_above_hull_meV_per_atom": 0, "cohesive_energy_eV_per_atom": 4.96, "band_gap_eV": 3.06, "gap_is_direct": false, "least_direct_gap_eV": 3.09, "density_g_per_cm3": 5.11, "volume_Å3_per_atom": 16.37, "magnetic_order": "none", "formation_energy_with_spin_orbit_eV_per_atom": -2.031, "band_gap_with_spin_orbit_eV": 2.88, "least_direct_gap_with_spin_orbit_eV": 2.91, "dimensions_of_bonding": 3, "is_polar": false, "nearest_neighbours_Å": {"Se–O": 1.69, "Pa–F": 2.13}, "neighbours": {"Pa": "1 F at 2.13 Å and 6 O (2 at 2.13, 2 at 2.26 and 2 at 2.32 Å) [PaFO₆ pentagonal bipyramid]", "Se": "3 O (1 at 1.69, 1 at 1.70 and 1 at 1.73 Å) [SeO₃ trigonal pyramid]", "O1": "1 Se at 1.73 Å and 1 Pa at 2.13 Å", "O2": "1 Se at 1.70 Å and 1 Pa at 2.26 Å", "O3": "1 Se at 1.69 Å and 1 Pa at 2.32 Å", "F": "1 Pa at 2.13 Å"}, "lowest_mixture_of_other_formulas": [{"formula": "Pa2O2(Se2O5)(SeO3)2", "space_group": "Pc", "share_of_atoms": 0.633, "formation_energy_eV_per_atom": -1.886, "structure_is_by_analogy": true}, {"formula": "SeO2", "space_group": "P4_2/mbc", "share_of_atoms": 0.2, "formation_energy_eV_per_atom": -0.705, "structure_is_from": "the Materials Project"}, {"formula": "PaOF3", "space_group": "P2_12_12_1", "share_of_atoms": 0.167, "formation_energy_eV_per_atom": -4.008, "structure_is_from": "our own calculations"}], "energy_above_that_mixture_meV_per_atom": -19}, "structure": {"cell": {"a": 11.95, "b": 7.071, "c": 8.765, "beta": 117.87}, "sites": [["Pa", "4e", 0, 0.2356, 0.25], ["Se", "8f", 0.1823, 0.3043, 0.7398], ["O", "8f", 0.0923, 0.2429, 0.5251], ["O", "8f", 0.1142, 0.4851, 0.2406], ["O", "8f", 0.1861, 0.1171, 0.2649], ["F", "4e", 0, 0.9342, 0.25]], "relaxed_in": "r²SCAN", "before_relaxation": {"source": "a calculated one from the Alexandria database", "space_group": "C2/c", "cell": {"a": 11.988, "b": 7.264, "c": 8.658, "beta": 115.8}, "sites": [["Pa", "4e", 0, 0.2409, 0.25], ["Se", "8f", 0.1791, 0.3045, 0.7406], ["O", "8f", 0.0898, 0.2486, 0.5232], ["O", "8f", 0.1148, 0.4841, 0.2447], ["O", "8f", 0.1864, 0.1228, 0.2621], ["F", "4e", 0, 0.946, 0.25]]}}, "notes_on_the_results": {"notes": ["DFT reaches this structure both by itself and after a learned potential has taken the relaxation's first steps. No distortion of lower symmetry was looked for, except any that an order of spins or orbitals brings, so the crystal may be unstable against one.", "Through its 6 O and 1 F, Pa shares corners with 6 Se. Through its 3 O, Se shares corners with 3 Pa.", "The formation energy is relative to tetragonal Pa, trigonal Se, O₂ molecules and F₂ molecules.", "No moments survive from a start with parallel spins.", "The band gap is indirect, from the zone-boundary point k = (0.5, 0.5, −0.5) to the zone-boundary point k = (0, 0, 0.5). The least direct gap lies at the zone-boundary point k = (0.5, 0.5, −0.5). Here k is in the reciprocal axes of the conventional cell."]}, "run_times": {"relaxation_and_ground_state": ["The learned potential PET-MAD, first guess at the structure, which DFT may not use (20 atoms): 21 s on 4 vCPUs (AMD EPYC).", "r²SCAN single point, 3 runs (20 atoms): from 7 s (24 k-points) to 57 s (36 k-points, spin-polarised) on 4 vCPUs, summing to 1.9 min.", "r²SCAN single point (20 atoms, 144 k-points): 12 s on 16 vCPUs (Intel Xeon).", "r²SCAN relaxation, 2 runs (20 atoms): 13 s (18 k-points, 6 steps) and 19 s (36 k-points, 9 steps) on 16 vCPUs (Intel Xeon).", "r²SCAN single point with band energies, 2 runs (20 atoms, 30 k-points): 5 s (bands at 38 k-points) and 9 s (bands at 70 k-points) on 16 vCPUs (AMD EPYC).", "r²SCAN+SOC single point with band energies, 2 runs (20 atoms, 24 k-points): 20 s (bands at 13 k-points) and 28 s (with a search for the band edges over many further k-points) on 16 vCPUs (Intel Xeon).", "Together these used 37 vCPU-minutes."]}}